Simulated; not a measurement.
{"formula": "ZnSiP2", "space_group": "I-42d", "property": "the elastic constants, and the bulk, shear and Young's moduli", "method": {"name": "small strains, starting from the crystal as relaxed in AM05", "program": "VASP 6.6.1", "run_in": "AM05", "as_run": ["VASP strained the relaxed crystal, in AM05."], "in_general": "The cell is strained slightly along each independent direction, its atoms are relaxed, and the elastic constants are read from the stresses, in the ground state's own method and magnetic order. The moduli are Hill's means for a dense polycrystal at 0 K. They say how a perfect crystal gives at first, and nothing of when it yields or breaks. Our DFT code, VASP or ABINIT gives the forces and stresses, and our own scripts fit the constants to them. Outside our DFT code they also relax the atoms, and they correct VASP's stress for its cutoff."}, "notes": ["VASP strained the relaxed crystal, in AM05."], "structure": {"cell": {"a": 5.359, "c": 10.453}, "sites": [["Zn", "4a", 0, 0, 0], ["Si", "4b", 0, 0, 0.5], ["P", "8d", 0.2649, 0.25, 0.125]], "relaxed_in": "AM05", "starting_structure": "a calculated one from the Open Quantum Materials Database"}, "values": {"bulk_modulus_in_GPa": 91, "shear_modulus_in_GPa": 56, "Young's_modulus_in_GPa": 139}, "notes_on_the_results": {"notes": ["Elastic constants in GPa (atoms relaxed under strains of about 1%, x along a and y in the plane of a and b): C₁₁ = 143, C₁₂ = 62.3, C₁₃ = 66.6, C₃₃ = 141, C₄₄ = 72.3, C₆₆ = 70.7.", "A polycrystal, by Hill's mean: bulk modulus 90.9 GPa, shear modulus 55.9 GPa, Young's modulus 139 GPa, Poisson's ratio 0.24."]}, "run_times": {"this_calculation": ["The learned potential PET-OMat, finite-difference Hessian to precondition DFT's relaxation, 4 runs (8 atoms): 12 to 14 s each on 4 vCPUs (AMD EPYC), summing to 51 s.", "VASP, AM05 relaxation in a fixed cell for the elastic constants, 4 runs (8 atoms, 147 k-points, 3 steps): 45 to 81 s each on 16 vCPUs, summing to 4.3 min.", "Together these used 73 vCPU-minutes."]}}